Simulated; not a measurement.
{"property": "XPS core-level shifts at a defect", "host": "4H-SiC", "formula": "SiC", "space_group": "P6_3mc", "defect": "Si on a site of C next to a vacancy of C", "symbol": "Si_C–v_C(0)", "charge": 0, "series": ["Core-level shifts of the host's atoms around native defects in 4H-SiC"], "method": "Every value is calculated by DFT, and not measured, in the plane-wave PAW program VASP 6.6.1. The cell has 160 sites, on a lattice from r²SCAN in our DFT code, with one mean-value k-point, a cutoff of 410 eV and the PAW files C and Si_GW. The start is the lowest state of this charge in an earlier search of many sites, shapes and spins, in r²SCAN and HSE06. Its relaxation is in the meta-GGA r²SCAN, as a closed shell. That state's bonds, charges and core levels are used to choose at most three atoms, within 5.5 Å of the defect. On that structure, r²SCAN, the screened hybrid HSE06 and the GGA PBEsol give each one's binding energy as the difference of two total energies (ΔSCF), without and with a whole core hole. Its electron leaves the cell, the valence electrons relax, and the atoms and the other core electrons are held. The hole has no spin, and there is no spin–orbit coupling. Such an energy holds a constant of the PAW file, so only its shift is given, from a reference in the same supercell. Our own code aligns each cell with the perfect one by its far atoms' core levels, and takes out the potential of a charged defect's images, as Kumagai and Oba's point charges (Phys. Rev. B 89, 195205) in the crystal's calculated static permittivity. Bader charges are from critic2, with the smooth valence density summed in the whole density's basins, so they can differ from all-electron ones. The warm-ups start from neutral atoms' density, which in a charged cell draws a harmless warning from VASP's mixer (BRMIX).", "definitions": "A positive shift is to a higher binding energy. It's that between two peaks of one sample, with one Fermi level, in the limit of few defects. A defect that moves the Fermi level also moves all the peaks together, which isn't counted. A charged defect's own potential is counted, with no screening by free carriers or by a nearby defect of the other sign. The initial-state part is from the Kohn–Sham core level in the ground state, and the screening part is the rest, which is negative where the electrons screen the hole better than at the reference. The final state is the one that an SCF with a closed shell reached, and there are no satellites, widths or intensities. Few atoms lie beside a dilute defect, so a shift doesn't show that its peak could be seen. A small v is a vacancy.", "lab_check": "This method missed its lab check, whose mark was a mean miss of 25%. On 36 shifts of a host's atom with one or two known bonds changed, r²SCAN's mean miss was 0.63 eV, or 56% of the measured shifts' mean size (59% in HSE06 and 52% in PBEsol). Of the 34 that were measured at 0.3 eV or more, it gave 33 the right sign and 1 almost no shift, but it gave the smaller shift of Si–H in silicon the wrong sign. All are lines of O, C, Si, Ge or As, so no metal's line was checked, and none was measured at a lone defect in a bulk crystal. They are of the same bond at a surface, at an interface or in a film, where its strain, screening and charge differ. Our shift was too large in 13 of the 14 where our defect was charged (mostly O–H), and too small in 15 of the 22 where it was neutral. On 6 shifts between two forms of a guest, mostly in heavily doped or implanted samples, r²SCAN's mean miss was 2.55 eV (89%), with every sign right. Most of that miss is from two shifts in SiO₂ between forms of opposite charge, which it made about 2.5 times too large.", "known_error": "In our tests in r²SCAN, a cell about twice as large moved 35 shifts at 16 charged defects by a mean 0.02 eV (1.5% of their mean size) and at most 0.08, and 12 shifts at 6 neutral ones by a mean 0.04 eV (6%) and at most 0.15, at a deep defect in silicon. A cutoff of 600 eV with harder PAW files for the light elements moved 20 shifts by a mean 0.01 eV (0.7%). Like atoms' core levels in the perfect cells differ by up to 0.04 eV, and mostly by under 0.01, so a shift of under 0.1 eV means little. Searching 61 defects again, with three times the random moves, found a lower state at 7 of their 183 stable charges (4%).", "notes": ["In r²SCAN 2.33 electrons lie in Bader basins with no nucleus, in the vacancy or in bonds, and no atom's charge counts them.", "In our tests on a few gas molecules, the frozen core of this PAW file for Si made Si 2p shifts about 10% larger than all-electron ΔSCF's in PySCF with bonds to F or Cl, and about 20% with bonds to O."], "lines": [{"line": "Si 2p", "atom": "Si1", "which": "part of the defect itself, on no site of Si's own or sharing one", "neighbours_in_r²SCAN": "4 Si at 2.16 to 2.23 Å", "Bader_charge_in_r²SCAN_e": 1.28, "against": "the mean line of Si's sites in the perfect crystal", "shift_eV": {"r²SCAN": -2.74, "HSE06": -2.68, "PBEsol": -2.45}, "agreement_between_methods": "The three methods agree on the sign. They span 0.29 eV, or 11% of their mean size.", "parts_in_r²SCAN_eV": {"initial_state": -2.34, "screening": -0.4}, "alignment_and_images_included_in_r²SCAN_eV": 0.02, "reference_sites_in_r²SCAN": [{"share": 0.5, "neighbours": "4 C at 1.88 to 1.89 Å", "Bader_charge_e": 2.74, "shift_from_the_mean_eV": -0.02}, {"share": 0.5, "neighbours": "4 C at 1.89 to 1.90 Å", "Bader_charge_e": 2.73, "shift_from_the_mean_eV": 0.02}]}, {"line": "C 1s", "atom": "C9", "which": "of the C at and around the defect, the one with the largest initial-state shift, which is on or near a site of its own, 2.9 Å from the nearest part of the defect", "neighbours_in_r²SCAN": "4 Si at 1.90 to 1.97 Å", "Bader_charge_in_r²SCAN_e": -2.65, "against": "the line of C on the same kind of site in the perfect crystal", "shift_eV": {"r²SCAN": 0.27, "HSE06": 0.3, "PBEsol": 0.26}, "shift_from_the_mean_line_of_all_its_sites_eV": {"r²SCAN": 0.3, "HSE06": 0.33, "PBEsol": 0.29}, "agreement_between_methods": "The three methods agree on the sign. They span 0.04 eV, or 14% of their mean size.", "parts_in_r²SCAN_eV": {"initial_state": 0.47, "screening": -0.2}, "alignment_and_images_included_in_r²SCAN_eV": 0.02, "reference_sites_in_r²SCAN": [{"share": 0.5, "neighbours": "4 Si at 1.88 to 1.90 Å", "Bader_charge_e": -2.73, "shift_from_the_mean_eV": -0.03}, {"is_this_atom's": true, "share": 0.5, "neighbours": "4 Si at 1.89 Å", "Bader_charge_e": -2.73, "shift_from_the_mean_eV": 0.03}]}, {"line": "Si 2p", "atom": "Si3", "which": "of the Si at and around the defect, the one with the largest positive initial-state shift, which is on or near a site of its own, 1.9 Å from the nearest part of the defect", "neighbours_in_r²SCAN": "3 C at 1.87 to 1.97 Å", "Bader_charge_in_r²SCAN_e": 2.0, "against": "the line of Si on the same kind of site in the perfect crystal", "shift_eV": {"r²SCAN": -0.32, "HSE06": -0.27, "PBEsol": -0.25}, "shift_from_the_mean_line_of_all_its_sites_eV": {"r²SCAN": -0.3, "HSE06": -0.25, "PBEsol": -0.23}, "agreement_between_methods": "The three methods agree on the sign. They span 0.07 eV, or 25% of their mean size.", "parts_in_r²SCAN_eV": {"initial_state": 0.24, "screening": -0.56}, "alignment_and_images_included_in_r²SCAN_eV": 0.02, "reference_sites_in_r²SCAN": [{"share": 0.5, "neighbours": "4 C at 1.88 to 1.89 Å", "Bader_charge_e": 2.74, "shift_from_the_mean_eV": -0.02}, {"is_this_atom's": true, "share": 0.5, "neighbours": "4 C at 1.89 to 1.90 Å", "Bader_charge_e": 2.73, "shift_from_the_mean_eV": 0.02}]}], "structure_in_r²SCAN": {"shape": "One Si lies on a 4-fold site of C, with 4 Si at 2.16 to 2.23 Å. A 4-fold site of C is empty, 2.82 Å from the Si. Of the host's other atoms, these have drawn together: Si–Si from 3.08 to 2.48 Å. The empty site of C is of kind 2 of 2, which has 4 Si at 1.89 Å in the perfect crystal. The site of C that holds Si is of kind 1 of 2, which has 4 Si at 1.88 to 1.90 Å in the perfect crystal.", "largest_force_eV_per_Å": 0.02, "triplet_above_the_closed_shell_at_this_structure_and_k_point_eV": 1.39, "nearest_and_most_shifted_atoms": {"columns": "atom, x, y and z (Å from the defect's middle), Bader charge (e), and initial-state shift (eV; C 1s and Si 2p) from its own site in the perfect crystal, or for one of the defect's own atoms from its reference", "rows": ["Si1 -0.004 -0.791 -1.167 +1.28 -2.34", "Si2 0.012 1.309 -0.489 +1.53 -0.52", "Si3 1.395 -0.203 1.876 +2.00 +0.24", "Si4 -1.397 -0.216 1.875 +1.98 +0.20", "Si5 0.010 2.635 1.602 +2.06 +0.16", "Si6 1.722 -1.965 -0.615 +2.48 -0.56", "Si7 -1.725 -1.986 -0.618 +2.46 -0.52", "Si8 0.002 -0.935 -3.397 +1.88 -0.38", "C9 2.950 0.784 1.174 -2.65 +0.47", "C10 -2.945 0.770 1.171 -2.65 +0.45", "C11 0.004 2.521 3.585 -2.65 +0.45", "C12 -1.581 1.788 -1.373 -2.73 -0.10", "C13 1.599 1.796 -1.379 -2.73 -0.09", "C14 1.575 -1.957 1.252 -2.74 -0.06", "C15 -1.578 -1.976 1.250 -2.74 -0.06", "C16 1.545 -0.122 3.741 -2.74 -0.03"]}, "primitive_cell_Å": ["3.0779 0.0000 0.0000", "-1.5390 2.6655 0.0000", "0.0000 0.0000 10.0772"], "supercell_matrix": [[0, 4, 0], [2, -1, -1], [-5, -2, 0]], "nearest_image_Å": 12.3}, "run_times": ["r²SCAN relaxation in VASP, with core levels and a triplet's single point (159 atoms): 543 s on 16 vCPUs (AMD EPYC).", "r²SCAN relaxation of the perfect cell in VASP, with core levels and Bader charges (160 atoms): 369 s on 16 vCPUs (AMD EPYC).", "r²SCAN single point in VASP, and its Bader charges in critic2, 2 runs (159 to 160 atoms): 182 to 228 s each on 16 vCPUs (AMD EPYC).", "r²SCAN single points without a core hole and with each, in VASP, from a semilocal warm-up, 3 runs (159 to 160 atoms): 379 to 752 s each on 16 vCPUs (AMD EPYC).", "HSE06 single point without a core hole, in VASP, from a semilocal warm-up, 2 runs (159 to 160 atoms): 651 to 758 s each on 16 vCPUs (AMD EPYC).", "HSE06 single point with a core hole, in VASP, from a semilocal warm-up, 7 runs (159 to 160 atoms): 397 to 755 s each on 16 vCPUs (AMD EPYC).", "PBEsol single points without a core hole and with each, in VASP, from a semilocal warm-up, 3 runs (159 to 160 atoms): 191 to 388 s each on 16 vCPUs (AMD EPYC).", "PBEsol single point without a core hole, in VASP, from a semilocal warm-up (160 atoms): 72 s on 16 vCPUs (AMD EPYC)."]}